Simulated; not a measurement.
{"title": "The residual resistivity of Rh (fcc) with Ru on sites of Rh, 5.8 for each 100 of all its sites", "composition, at.%": {"Rh": 94.2, "Ru": 5.8}, "the perfect crystal": "Rh (fcc), Fm-3m (225)", "series": ["The residual resistivity of Rh (fcc) with Ru on sites of Rh", "The residual resistivity of Rh (fcc) with defects, about 6 for each 100 of all the crystal's sites", "The residual resistivity of metals with Ru on sites of the host, about 6 for each 100 of all the crystal's sites"], "method": "The Kubo–Greenwood formula, summed by our own script on the levels and velocities of plane-wave PAW DFT in VASP 6.6.1, in r²SCAN, PBEsol and LDA, all on structures that PBEsol relaxed at 400 eV on 2×2×2 k-points. Each method has one self-consistent run on each cell, on 8 other inequivalent k-points, at 400 eV, with a Gaussian smearing of 0.1 eV and the PBE PAW datasets Ru and Rh. The runs have no spin, and no moments were tried. A periodic cell conducts perfectly by itself, so each one's conductivity, as a mean over directions, was summed with an added scattering rate η of 0.1 to 0.5 eV (a Lorentzian's half width), and fitted to 1/(ρ + aη) + cη. The result is the cells' mean ρ, and the extrapolation is our own. The atoms are at rest, so it leaves out phonons, as well as grain boundaries, surfaces, spin–orbit coupling and localisation beyond the cell.", "structures found by": "Three supercells of different shapes each had 208 Rh sites. In each, 12 random Rh atoms were replaced by Ru. Each cell was shaken and relaxed on the learned potential PET-MAD, and PBEsol then relaxed its atoms and its cell. The disorder is frozen in, and wasn't annealed. We didn't calculate whether the crystal would hold so much, or would hold it in this form, so a real film may instead have other defects, clusters or a second phase.", "our tests": "We compared about 680 of our results with about 3 defects for each 100 sites, in PBEsol, with the dilute limit by another method and program, which they needn't match exactly. In hosts with ample carriers, about 530 defects with no spin gave a median of 0.99 times that limit, with four fifths between 0.78 and 1.22 times, and all between 0.3 and 2.5. Another 70 weak scatterers, whose limit is under 5 µΩ·cm, gave 0.8 to 2.3 times, and 34 that were run with spin 0.2 to 1.9. In semimetals and other hosts with few carriers, 46 gave 0.1 to 3.3 times. That leaves out the cases that we call unresolved and ten whose guests lay in another place, and no larger amount was compared. The functionals share these errors, so their spread is no bound on them.", "lab check": "This method narrowly passed its lab check on crystals. r²SCAN (or PBEsol, for three with moments) was off by a factor of 1.32 on average, where our limit for passing is 1.35, against the measured residual resistivities of 21 crystals with 2 to 26% of vacancies or solutes. It gave 0.6 to 1.3 times the measured value, but 3.5 times for one nitride whose perfect crystal is unstable. It put in the right order all ten pairs that differ only in amount, and whose measured values differ by over 20%. None had interstitials or exchanged atoms, and none was of NiAl, TiN, Ru, Mo, Rh or Ir.", "doubts": ["The perfect crystal should give zero, but gives 0.31 µΩ·cm in r²SCAN, 0.33 µΩ·cm in PBEsol and 0.32 µΩ·cm in LDA, as the fit can take low transitions between a crystal's own bands for scattering. This value may be too high by about as much.", "Some of these results are doubtful; see the notes after them."], "the methods' range, as % of their mean": 7, "each element's rough share of the states at the Fermi level within the atoms' spheres, in r²SCAN, %": {"Rh": 94, "Ru": 6}, "the first cell": {"vectors, Å": [[3.778, -9.428, 9.434], [3.776, -7.55, -11.327], [13.204, 5.652, 0.003]], "atoms, Å": [["Ru", 16.99, -11.33, -1.89], ["Ru", 9.43, -7.54, -5.67], ["Ru", 11.33, -11.34, 0.02], ["Ru", 15.11, -7.55, 0.0], ["Ru", 13.18, -11.33, 1.88], ["Ru", 7.56, -3.76, -7.56], ["Ru", 5.67, -9.44, -3.78], ["Ru", 15.09, 0.0, -3.78], ["Ru", 15.1, -0.01, 0.0], ["Ru", 7.55, -1.89, -1.89], ["Ru", 7.56, -3.77, 3.79], ["Ru", 9.42, -3.78, 5.64], ["Rh", 16.98, -3.78, -9.44], ["Rh", 16.99, -5.66, -7.55], ["Rh", 16.99, -7.54, -5.66], ["Rh", 15.11, -11.33, -3.78], ["Rh", 16.98, -9.45, -3.77], ["Rh", 18.87, -7.56, -3.78], ["Rh", 15.11, -13.2, -1.89], ["Rh", 18.86, -9.45, -1.89], ["Rh", 11.32, -5.67, -9.43], ["Rh", 13.2, -3.77, -9.44], ["Rh", 15.08, -1.9, -9.45], ["Rh", 9.45, -9.44, -7.55], ["Rh", 11.32, -7.55, -7.54], ["Rh", 13.21, -5.68, -7.54], ["Rh", 15.09, -3.78, -7.56], ["Rh", 9.44, -11.32, -5.67], ["Rh", 11.32, -9.44, -5.67], ["Rh", 13.21, -7.55, -5.66], ["Rh", 15.1, -5.67, -5.66], ["Rh", 16.99, -3.78, -5.65], ["Rh", 9.44, -13.21, -3.78], ["Rh", 11.33, -11.32, -3.78], ["Rh", 13.21, -9.45, -3.78], ["Rh", 15.09, -7.56, -3.78], ["Rh", 16.99, -5.66, -3.77], ["Rh", 9.44, -15.09, -1.89], ["Rh", 11.33, -13.19, -1.89], ["Rh", 13.2, -11.32, -1.88], ["Rh", 15.1, -9.44, -1.88], ["Rh", 16.97, -7.55, -1.88], ["Rh", 15.1, -11.33, 0.0], ["Rh", 16.97, -9.44, -0.01], ["Rh", 18.87, -7.56, 0.0], ["Rh", 5.66, -7.54, -9.44], ["Rh", 7.55, -5.66, -9.43], ["Rh", 9.42, -3.76, -9.43], ["Rh", 5.66, -9.43, -7.55], ["Rh", 7.55, -7.55, -7.54], ["Rh", 9.42, -5.67, -7.54], ["Rh", 11.31, -3.77, -7.55], ["Rh", 13.21, -1.89, -7.55], ["Rh", 15.09, -0.01, -7.55], ["Rh", 5.66, -11.31, -5.66], ["Rh", 7.55, -9.43, -5.66], ["Rh", 11.31, -5.67, -5.67], ["Rh", 13.21, -3.77, -5.66], ["Rh", 15.09, -1.88, -5.65], ["Rh", 7.54, -11.31, -3.78], ["Rh", 9.44, -9.43, -3.79], ["Rh", 11.31, -7.54, -3.79], ["Rh", 13.21, -5.67, -3.78], ["Rh", 15.09, -3.78, -3.78], ["Rh", 7.55, -13.2, -1.9], ["Rh", 9.44, -11.32, -1.88], ["Rh", 11.33, -9.44, -1.89], ["Rh", 13.22, -7.54, -1.88], ["Rh", 15.1, -5.67, -1.88], ["Rh", 16.99, -3.78, -1.9], ["Rh", 7.55, -15.09, 0.0], ["Rh", 9.46, -13.19, 0.01], ["Rh", 13.21, -9.45, 0.0], ["Rh", 16.97, -5.67, 0.0], ["Rh", 15.09, -9.43, 1.87], ["Rh", 16.98, -7.54, 1.88], ["Rh", 3.78, -7.55, -7.55], ["Rh", 5.67, -5.66, -7.56], ["Rh", 5.66, -7.55, -5.65], ["Rh", 7.56, -5.67, -5.67], ["Rh", 9.42, -3.77, -5.68], ["Rh", 11.32, -1.9, -5.67], ["Rh", 13.21, -0.01, -5.65], ["Rh", 7.55, -7.56, -3.78], ["Rh", 9.44, -5.67, -3.78], ["Rh", 11.32, -3.78, -3.77], ["Rh", 13.22, -1.88, -3.77], ["Rh", 5.66, -11.31, -1.9], ["Rh", 7.54, -9.43, -1.9], ["Rh", 9.44, -7.55, -1.89], ["Rh", 11.33, -5.67, -1.89], ["Rh", 13.21, -3.78, -1.89], ["Rh", 15.09, -1.88, -1.89], ["Rh", 7.55, -11.32, 0.0], ["Rh", 9.45, -9.45, 0.0], ["Rh", 11.32, -7.55, 0.0], ["Rh", 13.22, -5.67, 0.0], ["Rh", 15.09, -3.78, 0.0], ["Rh", 7.55, -13.21, 1.88], ["Rh", 9.45, -11.33, 1.88], ["Rh", 11.34, -9.45, 1.88], ["Rh", 13.22, -7.55, 1.87], ["Rh", 15.1, -5.68, 1.88], ["Rh", 16.98, -3.78, 1.88], ["Rh", 13.21, -9.45, 3.75], ["Rh", 15.09, -7.55, 3.78], ["Rh", 16.98, -5.67, 3.77], ["Rh", 3.77, -5.66, -5.65], ["Rh", 5.67, -3.77, -5.67], ["Rh", 7.56, -1.9, -5.68], ["Rh", 3.78, -7.54, -3.78], ["Rh", 5.67, -5.66, -3.78], ["Rh", 7.55, -3.77, -3.77], ["Rh", 9.43, -1.89, -3.77], ["Rh", 11.31, -0.01, -3.78], ["Rh", 13.21, 1.87, -3.77], ["Rh", 5.65, -7.55, -1.89], ["Rh", 7.55, -5.67, -1.89], ["Rh", 9.43, -3.76, -1.89], ["Rh", 11.33, -1.89, -1.89], ["Rh", 13.22, -0.01, -1.88], ["Rh", 5.67, -9.43, 0.0], ["Rh", 7.55, -7.54, -0.01], ["Rh", 9.43, -5.66, 0.0], ["Rh", 11.32, -3.78, -0.01], ["Rh", 13.21, -1.88, 0.0], ["Rh", 5.66, -11.32, 1.87], ["Rh", 7.55, -9.43, 1.88], ["Rh", 9.43, -7.55, 1.88], ["Rh", 11.32, -5.66, 1.88], ["Rh", 13.21, -3.78, 1.88], ["Rh", 15.09, -1.88, 1.87], ["Rh", 7.55, -11.32, 3.77], ["Rh", 9.44, -9.44, 3.77], ["Rh", 11.32, -7.54, 3.78], ["Rh", 13.21, -5.66, 3.77], ["Rh", 15.09, -3.78, 3.78], ["Rh", 13.21, -7.55, 5.66], ["Rh", 15.09, -5.66, 5.66], ["Rh", 16.98, -3.78, 5.66], ["Rh", 1.9, -3.78, -5.65], ["Rh", 3.77, -3.78, -3.77], ["Rh", 5.67, -1.89, -3.76], ["Rh", 7.55, -0.01, -3.76], ["Rh", 3.75, -5.67, -1.89], ["Rh", 5.67, -3.77, -1.89], ["Rh", 9.43, -0.01, -1.89], ["Rh", 11.33, 1.88, -1.89], ["Rh", 13.21, 3.76, -1.88], ["Rh", 3.77, -7.53, 0.0], ["Rh", 5.67, -5.65, 0.0], ["Rh", 7.55, -3.77, -0.01], ["Rh", 9.42, -1.89, 0.0], ["Rh", 11.31, 0.0, 0.0], ["Rh", 13.22, 1.87, 0.0], ["Rh", 5.66, -7.54, 1.89], ["Rh", 7.55, -5.65, 1.9], ["Rh", 9.42, -3.77, 1.89], ["Rh", 11.32, -1.89, 1.89], ["Rh", 13.22, 0.0, 1.88], ["Rh", 5.67, -9.43, 3.76], ["Rh", 7.55, -7.55, 3.77], ["Rh", 9.43, -5.64, 3.78], ["Rh", 11.31, -3.77, 3.78], ["Rh", 13.21, -1.89, 3.77], ["Rh", 15.1, -0.01, 3.77], ["Rh", 5.67, -11.31, 5.66], ["Rh", 7.55, -9.43, 5.66], ["Rh", 9.44, -7.55, 5.66], ["Rh", 11.31, -5.65, 5.66], ["Rh", 13.21, -3.77, 5.66], ["Rh", 15.09, -1.89, 5.66], ["Rh", 11.32, -7.53, 7.55], ["Rh", 13.21, -5.65, 7.56], ["Rh", 15.09, -3.77, 7.56], ["Rh", 1.89, -3.79, -1.89], ["Rh", 3.77, -1.89, -1.89], ["Rh", 5.67, -0.01, -1.89], ["Rh", 3.76, -3.78, -0.01], ["Rh", 5.68, -1.89, -0.01], ["Rh", 7.55, -0.01, -0.01], ["Rh", 9.43, 1.88, 0.0], ["Rh", 11.31, 3.78, 0.0], ["Rh", 3.77, -5.66, 1.88], ["Rh", 5.67, -3.78, 1.89], ["Rh", 7.55, -1.9, 1.9], ["Rh", 9.44, 0.0, 1.88], ["Rh", 11.32, 1.88, 1.88], ["Rh", 3.77, -7.55, 3.77], ["Rh", 5.68, -5.65, 3.78], ["Rh", 9.43, -1.9, 3.78], ["Rh", 11.32, 0.0, 3.78], ["Rh", 5.66, -7.55, 5.66], ["Rh", 7.56, -5.64, 5.66], ["Rh", 11.31, -1.9, 5.66], ["Rh", 5.66, -9.43, 7.55], ["Rh", 7.55, -7.55, 7.55], ["Rh", 9.43, -5.65, 7.54], ["Rh", 1.89, -1.88, 0.0], ["Rh", 3.78, -0.01, 0.0], ["Rh", 5.65, 1.87, 0.01], ["Rh", 1.89, -3.78, 1.88], ["Rh", 3.77, -1.88, 1.9], ["Rh", 5.66, 0.0, 1.89], ["Rh", 3.77, -3.77, 3.77], ["Rh", 3.78, -5.65, 5.66], ["Rh", 3.78, -7.54, 7.55], ["Rh", 3.78, -9.43, 9.43]]}, "notes_on_the_results": {"doubts": ["In PBEsol and LDA a higher range of η moves the value by over 20%."]}, "run_times": ["relaxations with the learned potential PET-MAD, and not DFT, 4 runs (208 atoms): 20 to 39 s each on 4 vCPUs (AMD EPYC, Intel Xeon).", "PBEsol relaxation, in VASP, 4 runs (208 atoms): 1,366 to 3,018 s each on 32 vCPUs (AMD EPYC, Intel Xeon).", "r²SCAN single point with optical matrix elements, in VASP, 6 runs (208 atoms): 2,583 to 6,357 s each on 32 vCPUs (AMD EPYC, Intel Xeon).", "PBEsol single point with optical matrix elements, in VASP, 6 runs (208 atoms): 1,540 to 4,942 s each on 32 vCPUs (AMD EPYC, Intel Xeon).", "LDA single point with optical matrix elements, in VASP, 6 runs (208 atoms): 1,987 to 5,164 s each on 32 vCPUs (AMD EPYC)."]}